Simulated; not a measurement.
{"formula": "RuRh", "space_group": "P-6m2", "property": "electric field gradients and quadrupole couplings", "method": {"name": "r²SCAN", "program": "dft", "known_error": "In our tests on 74 crystals, 83 quadrupole couplings of various elements lay typically 10% from the measured ones, and within 25% four times in five, though small ones can be far off."}, "notes": ["The gradients are for atoms at rest. Vzz is the tensor's principal value of largest size. A coupling is the size of eQVzz/h, for the isotope's tabulated quadrupole moment Q (Stone, IAEA, INDC(NDS)-0833, 2021)."], "caution": "Some of these results are doubtful; see the notes after them.", "structure": {"cell": {"a": 2.702, "c": 4.3}, "sites": [["Ru", "1a", 0, 0, 0], ["Rh", "1d", "1/3", "2/3", 0.5]], "relaxed_in": "r²SCAN", "starting_structure": "a calculated one from the Materials Project"}, "values": {"sites": {"Ru": {"Vzz_1e21_V_per_m2": 2.47, "asymmetry": 0.0, "Vzz_axis": "along c", "isotope": "101Ru", "quadrupole_coupling_size_MHz": 27.4, "highest_NQR_line_MHz": 8.23}, "Rh": {"Vzz_1e21_V_per_m2": 0.5, "asymmetry": 0.0}}}, "ground_state": {"method": "r²SCAN", "program": "dft", "energy_above_hull_meV_per_atom": 40, "magnetic_order": "none"}, "notes_on_the_results": {"notes": ["At Ru, a coarser mesh of k-points changes the gradient by 6%.", "By Löwdin's projections, Ru's d orbitals hold 7.18 electrons, and dxy + dx²−y² − (dxz + dyz)/2 − dz² is +0.07, with z along the axis of Vzz. These counts move charge from anions to cations, so they compare only between sites with like neighbours, and to about 0.03 electron. A positive imbalance makes Vzz more positive, but uneven p orbitals, which aren't counted, often outweigh it.", "At Rh, a coarser mesh of k-points may change the gradient by up to a quarter, or by 0.04 × 10²¹ V/m² where it is small.", "The remaining notes are on the crystal's structure and ground state.", "The crystal lies 40 meV per atom above another structure of this formula, one from Alexandria in space group P-3m1."]}, "run_times": {"this_property": ["r²SCAN single point with electric field gradients, 2 runs (2 atoms): 17 s (17,100 k-points) and 41 s (43,706 k-points) on 4 vCPUs (AMD EPYC).", "r²SCAN single point (2 atoms, 9,216 k-points): 14 s on 4 vCPUs (AMD EPYC).", "Together these used 4.8 vCPU-minutes."]}}